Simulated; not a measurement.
{"formula": "CuZnRhO4", "space_group": "Imma", "property": "plasma frequency and Fermi velocity", "method": {"name": "r²SCAN+U (U = 3 eV on Cu)", "program": "The DFT code and BoltzTraP2 26.3.1", "known_error": "In our tests on 28 metals, its plasma frequencies missed the measured ones by 13% in the median and were mostly too high, most of all in the magnets Fe and FeSn, at 1.7 and 2.6 times the measured."}, "notes": ["BoltzTraP2 interpolated the bands from 570 irreducible k-points. The sums over the Fermi surface are at 300 K, without spin–orbit coupling. The plasma frequency is Drude's, unscreened. All electrons are taken to have one mean free path λ, which isn't calculated. Correlations that make electrons heavier are left out.", "These figures depend on the U, and this method can leave a real Mott insulator metallic.", "These are the figures of the magnetic order that is given, and can change much with that order.", "The remaining notes are on the crystal's structure and ground state.", "r²SCAN+U can choose the wrong magnetic order, or give one to a crystal that really has none."], "caution": "Some of these results are doubtful; see the notes after them.", "values": {"plasma_frequency_eV": 1.32, "rms_fermi_velocity_1e5_m_per_s": 1.59, "resistivity_times_mean_free_path_1e-16_ohm_m2": 46.9, "lowest_plasma_frequency_eV": 0.98, "highest_plasma_frequency_eV": 1.78, "resistivity_times_mean_free_path_along_best_axis_1e-16_ohm_m2": 25.4, "resistivity_times_mean_free_path_along_worst_axis_1e-16_ohm_m2": 86.9, "spin_polarisation_of_current_percent": 100}, "structure": {"cell": {"a": 5.701, "b": 5.99, "c": 8.908}, "sites": [["Cu", "4c", 0.25, 0.25, 0.25], ["Zn", "4e", 0, 0.25, 0.6558], ["Rh", "4a", 0, 0, 0], ["O", "8h", 0, 0.0295, 0.2255], ["O", "8i", 0.2271, 0.25, 0.9795]], "relaxed_in": "r²SCAN+U (U = 3 eV on Cu)", "starting_structure": "a calculated one from the Alexandria database"}, "ground_state": {"method": "r²SCAN+U", "program": "dft", "energy_above_hull_meV_per_atom": 40, "magnetic_order": "ferrimagnetic"}, "notes_on_the_results": {"notes": ["The plasma frequency is 1.78 eV along b, 1.05 along c and 0.98 along a, with a root mean square of 1.32.", "The resistivity times λ is 25.4 × 10⁻¹⁶ Ω m² along b, 76.4 along c and 86.9 along a, with a harmonic mean of 46.9.", "The mean plasma frequency is 1.32 eV for the spin of the positive moments and 0.00 eV for the spin of the negative moments, which add in squares. In these sums the two spins have 0.29 and 0.00 states per eV and atom. With one relaxation time, the current's spin polarisation is 100%, in favour of the spin of the positive moments.", "In this method it has few carriers, whose number rests on a slight overlap of the bands, so these figures are only rough.", "The remaining notes are on the crystal's structure and ground state.", "The crystal comes out as a metal with its U, which suits insulators: a U favours moments, and an order of charges or orbitals that would open a gap can be missed.", "The ground state leaves out spin–orbit coupling, which is strong on Rh, and can change or remove the moments, and with them the order and any gap."]}, "run_times": {"this_property": ["r²SCAN+U single point with band energies, 5 runs (14 atoms, 576 k-points, spin-polarised): from 23 s (bands at 84 k-points) to 42 s (bands at 570 k-points) on 16 vCPUs (AMD EPYC), summing to 2.7 min.", "BoltzTraP2, band interpolation and Boltzmann transport, 3 runs (14 atoms, 8 bands): from 5 s (84 irreducible k-points) to 6 s (570 irreducible k-points) on 4 vCPUs (AMD EPYC), summing to 16 s.", "Together these used 45 vCPU-minutes."]}}